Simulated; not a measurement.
{"formula": "MgV2Se4", "space_group": "C2/m", "property": "relaxed structure and formation energy", "method": {"name": "r²SCAN", "program": "dft", "known_error": "On compounds other than oxides and halides in our tests, it missed measured formation enthalpies by 0.06 eV per atom and volumes by 1.6% on average. Its competing phases and elements may have used any of our builds. Put on one zero, their energies agreed within 0.13 meV per atom in nine of ten, but about one magnetic run in fifty ended in another state."}, "notes": ["A learned potential took the relaxation's first steps, and DFT finished it. No distortion of lower symmetry was looked for, except any that an order of spins or orbitals brings, so the crystal may be unstable against one.", "The hull is built from a list of measured and predicted phases of these elements, in the same method. Most of those were relaxed by a learned potential and then loosely by DFT, which in a few left the potential's cell as it was.", "In our tests the cohesive energies of 22 transition metals missed by 0.4 eV per atom on average, and a compound carries its elements' errors in proportion.", "A label such as Se1 counts that element's sites, in the structure's order.", "The formation energy is relative to hcp Mg, bcc V and trigonal Se.", "Our list of phases has no other structure of this formula, so none was compared.", "r²SCAN can choose the wrong magnetic order, or give one to a crystal that really has none."], "caution": "Some of these results are doubtful; see the notes after them.", "structure": {"cell": {"a": 13.699, "b": 3.697, "c": 6.237, "beta": 114.32}, "sites": [["Mg", "2a", 0, 0, 0], ["V", "4i", 0.2555, 0, 0.2953], ["Se", "4i", 0.1223, 0, 0.4679], ["Se", "4i", 0.3565, 0, 0.0115]], "relaxed_in": "r²SCAN", "before_relaxation": {"source": "a calculated one from the Alexandria database", "space_group": "C2/m", "cell": {"a": 14.02, "b": 3.45, "c": 6.113, "beta": 113.33}, "sites": [["Mg", "2a", 0, 0, 0], ["V", "4i", 0.2545, 0, 0.3167], ["Se", "4i", 0.1163, 0, 0.4695], ["Se", "4i", 0.3505, 0, 0.0096]]}}, "values": {"formation_energy_eV_per_atom": -1.127, "energy_above_hull_meV_per_atom": 11, "cohesive_energy_eV_per_atom": 4.15, "band_gap_eV": 0.43, "gap_is_direct": false, "least_direct_gap_eV": 0.63, "density_g_per_cm3": 5.1, "volume_Å3_per_atom": 20.56, "magnetic_order": "ferromagnetic", "kind_of_order_is_decided_in_this_method": true, "net_moment_μB_per_formula_unit": 4.0, "dimensions_of_bonding": 3, "is_polar": false, "nearest_neighbours_Å": {"V–Se": 2.47, "Mg–Se": 2.7}, "neighbours": {"Mg": "6 Se (2 at 2.70 and 4 at 2.72 Å) [MgSe₆ octahedron, angles 84 to 96°]", "V": "6 Se at 2.47 to 2.66 Å, 2 V at 3.21 Å and 1 Mg at 3.21 Å [VSe₆ octahedron, angles 80 to 100°]", "Se1": "3 V (1 at 2.47 and 2 at 2.52 Å) and 1 Mg at 2.70 Å", "Se2": "3 V (2 at 2.65 and 1 at 2.66 Å) and 2 Mg at 2.72 Å"}, "shortest_distances_of_other_pairs_Å": {"Mg–Mg": 3.7}, "lowest_mixture_of_other_formulas": [{"formula": "V5Se8", "space_group": "C2/m", "share_of_atoms": 0.464, "formation_energy_eV_per_atom": -0.98, "structure_is_from": "the Materials Project"}, {"formula": "MgSe", "space_group": "P6_3mc", "share_of_atoms": 0.286, "formation_energy_eV_per_atom": -1.473, "structure_is_from": "the Materials Project"}, {"formula": "V3Se4", "space_group": "C2/m", "share_of_atoms": 0.25, "formation_energy_eV_per_atom": -1.047, "structure_is_from": "the Materials Project"}], "energy_above_that_mixture_meV_per_atom": 11}, "notes_on_the_results": {"notes": ["Through its 6 Se, Mg shares faces with 2 V, edges with 2 Mg, and corners with 12 V. Through its 6 Se, V shares a face with 1 Mg, edges with 6 V, and corners with 6 Mg.", "The MgSe in the mixture lies 11 meV per atom below a measured form, which is in space group Fm-3m (COD 9008673).", "The band gap is indirect, from a point near k = (1, 0.19, 0) to a point near k = (0.44, 0.22, −0.33). Both edges of the gap belong to the majority spin. The least direct gap within one spin lies at a point near k = (0.89, 0.11, −0.07). Here k is in the reciprocal axes of the conventional cell.", "Without a U, the gap in r²SCAN of a compound with moments on an open d shell can be several times too narrow."]}, "run_times": {"relaxation_and_ground_state": ["The learned potential PET-OMat, first guess at the structure, which DFT may not use (7 atoms): 11 s on 4 vCPUs (AMD EPYC).", "r²SCAN single point, 16 runs: from 7 s (7 atoms, 80 k-points, light settings) to 24 s (7 atoms, 288 k-points, spin-polarised) on 4 vCPUs (AMD EPYC), summing to 3.9 min.", "r²SCAN single point, 5 runs (14 atoms, spin-polarised): from 7 s (48 k-points, light settings) to 13 s (144 k-points) on 16 vCPUs (AMD EPYC), summing to 46 s.", "r²SCAN relaxation, 2 runs (7 atoms, 135 k-points, spin-polarised): 7 s (2 steps) and 13 s (7 steps) on 16 vCPUs (AMD EPYC).", "r²SCAN single point with band energies, 3 runs (7 atoms, 288 k-points, spin-polarised): from 11 s (bands at 30 k-points) to 21 s (bands at 284 k-points) on 16 vCPUs (AMD EPYC), summing to 45 s.", "Together these used 46 vCPU-minutes."]}}